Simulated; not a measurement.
{"formula": "C6H16ClN", "space_group": "P31c", "property": "band gap under pressure", "method": {"name": "r²SCAN+rVV10, from cells of slightly less and more volume with the shape and atoms relaxed, at 0 K", "program": "dft", "known_error": "In our tests of r²SCAN on nine mostly stiff crystals without moments, the gap's dE/d ln V was on average 1.0 eV from the measured one and its dE/dP 7 meV per GPa, though a soft crystal's error per GPa can be many times that."}, "notes": ["Its molecules, chains or layers are only weakly bound to one another, so the modulus, and any slope per GPa, is rough.", "The remaining notes are on the crystal's structure and ground state.", "In a crystal of molecules, the gap in r²SCAN+rVV10 was typically 35 to 45% narrower than by G₀W₀ in our tests."], "values": {"gap_slope_with_pressure_meV_per_GPa": 329, "gap_slope_with_log_volume_eV": -4.23, "least_direct_gap_slope_with_log_volume_eV": -4.81, "hydrostatic_bulk_modulus_GPa": 12.9}, "structure": {"cell": {"a": 8.152, "c": 6.898}, "sites": [["C", "6c", 0.1387, 0.3154, 0], ["C", "6c", 0.178, 0.7017, 0.1111], ["H", "2b", "1/3", "2/3", 0.8928], ["H", "6c", 0.0011, 0.3034, 0.0272], ["H", "6c", 0.0441, 0.5705, 0.0896], ["H", "6c", 0.0526, 0.8689, 0.0456], ["H", "6c", 0.1655, 0.8335, 0.8443], ["H", "6c", 0.1988, 0.7294, 0.2667], ["N", "2b", "1/3", "2/3", 0.0455], ["Cl", "2b", "1/3", "2/3", 0.5988]], "relaxed_in": "r²SCAN+rVV10", "starting_structure": "a measured one from the Crystallography Open Database"}, "ground_state": {"method": "r²SCAN+rVV10", "program": "dft", "energy_above_hull_meV_per_atom": 76, "band_gap_eV": 6.18, "magnetic_order": "none"}, "notes_on_the_results": {"notes": ["With 2% less and more volume (steps of 0.02 in ln V), and the shape and atoms relaxed, the pressure changes by +0.28 and −0.24 GPa, which is a bulk modulus of 12.9 GPa. Each 1% of volume changes a by 0.32% and c by 0.35%.", "The r²SCAN+rVV10 gap changes by +85 meV when squeezed and by −84 meV when stretched, so dE/d ln V is −4.23 eV and dE/dP is 329.1 meV per GPa.", "The least direct gap changes by +97 meV when squeezed and by −96 meV when stretched, so its dE/d ln V is −4.81 eV and its dE/dP is 374.4 meV per GPa."]}, "run_times": {"this_property": ["r²SCAN+rVV10 relaxation in a fixed cell, 5 runs (48 atoms, 150 k-points): from 12 s (3 steps) to 52 s (7 steps) on 16 vCPUs, summing to 1.9 min.", "r²SCAN+rVV10 single point with band energies, 3 runs (48 atoms, 36 k-points, bands at 26 k-points): 6 to 17 s each on 16 vCPUs, summing to 35 s.", "Together these used 40 vCPU-minutes."]}}